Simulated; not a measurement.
{"formula": "CsAgO", "space_group": "I4/mmm", "property": "point defect", "of": {"defect": "interstitial O"}, "method": {"name": "DD-RSH-CAM supercell at one k-point, with the atoms held where r²SCAN+rVV10 left them after a search in PBEsol, and corrected for its size", "program": "VASP 6.6.1, with our DFT code for the band gap and the permittivities, and pydefect 0.10.1 for the correction"}, "notes": ["Charges from 0 to −2 were calculated, in a supercell of 48 atoms whose images lie 11.8 Å apart. There, at one mean-value k-point, away from Γ, VASP relaxed seven defect structures with PBEsol, and then, with r²SCAN+rVV10, the best at each charge that the defect held. A relaxation stops, often at its first step in the second functional, once it is predicted to gain under 4 meV more in the first or 8 meV in the second, and that gain is counted. One that runs out of steps may have up to 50 meV left. The size correction (after Kumagai and Oba) uses a static permittivity of 6.4 to 7.0 by axis.", "Each charge's spin was chosen at a k-point that splits degenerate levels, and in PBEsol unless another came close there, so a higher one may be the true one. Only its likeliest places were calculated, so a lower one may have been missed. Only the nearest neighbours are listed, so longer bonds may be left out.", "In our tests on nine oxides of Zn, Cd or main-group metals, DD-RSH-CAM's gap was always wider than the measured one, by 0.7 eV on average. So this gap may be too wide, and levels may lie nearer one edge or both than is given.", "The remaining notes are on the crystal's structure and ground state.", "A measured crystal that otherwise matches it is reported with a distortion to a lower symmetry, which the calculated one lacks.", "r²SCAN+rVV10 puts Cu's and Ag's filled d levels too high, so such a compound's gap is typically 0.8 to 1.5 eV too narrow, and can close."], "caution": "Some of these results are doubtful; see the notes after them.", "values": {"host_band_gap_eV": 4.31, "stable_charges": [0, -1], "further_charges_may_be_stable": true, "transition_levels": [{"charges": "0/-1", "above_valence_band_eV": 2.36, "below_conduction_band_eV": 1.94}]}, "structure": {"cell": {"a": 10.131, "c": 6.129}, "sites": [["Cs", "8i", 0.3036, 0, 0], ["Ag", "8h", 0.3572, 0.3572, 0], ["O", "8j", 0.2144, 0.5, 0]], "relaxed_in": "r²SCAN+rVV10", "starting_structure": "a measured one from the Crystallography Open Database"}, "ground_state": {"method": "r²SCAN+rVV10", "program": "our DFT code", "energy_above_hull_meV_per_atom": 0, "magnetic_order": "none"}, "notes_on_the_results": {"notes": ["VASP then ran DD-RSH-CAM on three of the defect's structures and on the perfect cell, with the atoms held. Those are the states that were stable in r²SCAN or might become so, and the hybrid hasn't tested any other charge. The valence-band top is the perfect cell's highest level, moved by r²SCAN's step from its k-point to the true top, and the gap of 4.3 eV is DD-RSH-CAM's by our DFT code. DD-RSH-CAM's share of exact exchange falls from 100% at short range to 27% at long range, which is the inverse of the crystal's electronic permittivity, and is half way between at 0.4 Å.", "As the Fermi level rises through the gap, the defect's charge goes from 0 to −1. (0/−1) lies 2.36 eV above the valence-band top and 1.94 eV below the conduction-band bottom. No positive state was found to be stable in the gap.", "Counting from the valence-band top, the study from r²SCAN+rVV10's energies, in HSE06's gap of 2.7 eV, has (0/−1) at 1.10 eV; (−1/−2) at 2.40 eV. That puts (0/−1) 1.64 eV and (−1/−2) 0.35 eV below HSE06's conduction-band bottom.", "At a charge of −1, with one unpaired electron and 93% of the atoms' spin on one O, it has 4 Ag at 2.88 Å and 4 Cs at 3.09 Å. At a charge of 0, it has 1 O at 1.49 Å, and one O atom has moved 0.8 Å away from it.", "At a charge of 0, DD-RSH-CAM leaves a force of 1.9 eV/Å, net of any in the perfect cell, on an atom, so that state might gain up to some tenths of an eV by relaxing.", "No run was made at a positive charge, since the search stops where PBEsol shows no level of the defect's own for more holes, so such a state isn't ruled out.", "The remaining notes are on the crystal's structure and ground state.", "The crystal's relaxation began in space group I4/m with 12 atoms in the primitive cell, and ended within 0.03 Å of the higher symmetry of space group I4/mmm.", "Learned potentials relaxed some other structures of this formula and put them higher, and DFT didn't calculate them, so one may still be lower."], "on_the_method": {"known_error": "This sort of defect wasn't checked systematically, but donors' levels deeper than 0.1 eV were 0.4 eV from measured ones on average, and anion vacancies' 0.2 eV."}}, "run_times": {"this_property": ["Our DFT code, r²SCAN DFPT permittivity and Born charges with their ground state (12 atoms, 45 k-points, further k-points of its own for the field's response): 19 s on 16 vCPUs (AMD EPYC).", "Our DFT code, RPA@r²SCAN dielectric matrix at one q-point with its ground state (12 atoms, 3 k-points, 1,312 empty bands, 150 eV screening cutoff): 53 s on 16 vCPUs (Intel Xeon).", "Our DFT code, DD-RSH-CAM single point (12 atoms, 45 k-points): 35 s on 16 vCPUs (AMD EPYC).", "Our DFT code, r²SCAN single point, 2 runs (12 atoms): 8 s (32 k-points) and 17 s (160 k-points) on 4 vCPUs (AMD EPYC).", "Our DFT code, r²SCAN single point with band energies, 2 runs (12 atoms, 32 k-points): 7 s (bands at 3 k-points) and 16 s (bands at 34 k-points) on 4 vCPUs (AMD EPYC).", "Our DFT code, HSE06 single point (12 atoms, 45 k-points): 41 s on 16 vCPUs (AMD EPYC).", "Our DFT code, r²SCAN single point with band energies (12 atoms, 81 k-points, bands at 4 k-points): 13 s on 4 vCPUs (AMD EPYC).", "Our DFT code, r²SCAN DFPT Γ-point phonons, permittivity and Born charges with their ground state (12 atoms, 45 k-points, further k-points of its own for the field's response): 34 s on 16 vCPUs (AMD EPYC).", "pydefect, finite-size charge corrections, 7 runs: 2 s each on 4 vCPUs, summing to 14 s.", "Its runs, timed or not, include those on the perfect crystal, and the semilocal search for the defect's structures."]}}